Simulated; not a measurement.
{"formula": "Fe3Co", "space_group": "P4/mmm", "property": "plasma frequency and Fermi velocity", "method": {"name": "r²SCAN", "program": "The DFT code and BoltzTraP2 26.3.1", "known_error": "In our tests on 28 metals, its plasma frequencies missed the measured ones by 13% in the median and were mostly too high, most of all in the magnets Fe and FeSn, at 1.7 and 2.6 times the measured."}, "notes": ["BoltzTraP2 interpolated the bands from 972 irreducible k-points. The sums over the Fermi surface are at 300 K, without spin–orbit coupling. The plasma frequency is Drude's, unscreened. All electrons are taken to have one mean free path λ, which isn't calculated. Correlations that make electrons heavier are left out.", "These are the figures of the magnetic order that is given, and can change much with that order.", "The remaining notes are on the crystal's structure and ground state.", "r²SCAN puts the magnetic metals Cr, Fe and Co too low in energy beside many of their compounds, so one that has been made can seem unstable, most of all where that element is among its competing phases.", "r²SCAN can give a metal moments that are too large, or that the real one lacks, and can choose the wrong order."], "structure": {"cell": {"a": 4.022, "c": 2.834}, "sites": [["Fe", "1a", 0, 0, 0], ["Fe", "2e", 0, 0.5, 0.5], ["Co", "1c", 0.5, 0.5, 0]], "relaxed_in": "r²SCAN", "starting_structure": "a calculated one from the Materials Project"}, "values": {"plasma_frequency_eV": 6.42, "rms_fermi_velocity_1e5_m_per_s": 7.68, "resistivity_times_mean_free_path_1e-16_ohm_m2": 10.5, "lowest_plasma_frequency_eV": 6.34, "highest_plasma_frequency_eV": 6.56, "resistivity_times_mean_free_path_along_best_axis_1e-16_ohm_m2": 9.65, "resistivity_times_mean_free_path_along_worst_axis_1e-16_ohm_m2": 11.1, "spin_polarisation_of_current_percent": 66}, "ground_state": {"method": "r²SCAN", "program": "dft", "energy_above_hull_meV_per_atom": 5, "magnetic_order": "ferromagnetic"}, "notes_on_the_results": {"notes": ["The plasma frequency is 6.34 eV in the ab plane and 6.56 along c, with a root mean square of 6.42.", "The resistivity times λ is 11.1 × 10⁻¹⁶ Ω m² in the ab plane and 9.65 along c, with a harmonic mean of 10.5.", "The mean plasma frequency is 5.85 eV for the majority spin and 2.63 eV for the minority spin, which add in squares. In these sums the two spins have 0.13 and 0.18 states per eV and atom, with root-mean-square velocities of 10.9 and 4.12 × 10⁵ m/s. With one relaxation time, the current's spin polarisation is 66%, in favour of the majority spin."]}, "run_times": {"this_property": ["r²SCAN single point with band energies, 6 runs (4 atoms, 4,608 k-points, spin-polarised): from 10 s (bands at 164 k-points) to 13 s (bands at 486 k-points) on 16 vCPUs (AMD EPYC), summing to 72 s.", "BoltzTraP2, band interpolation and Boltzmann transport, 3 runs (4 atoms, 14 bands): from 18 s (385 irreducible k-points) to 29 s (972 irreducible k-points) on 4 vCPUs (AMD EPYC), summing to 66 s.", "Together these used 24 vCPU-minutes."]}}